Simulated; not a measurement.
{"material": "amorphous SiO₂/largely crystalline HfO₂ with an oxide layer of 50% Ta and 50% Y, at 3.6×10¹⁴ cations/cm²", "family": "thinner and thicker dipole layers between amorphous silica and largely crystalline hafnia", "design": {"dopant": "Y", "codopant": "Ta", "share": 50, "cations": 4}, "added_cations_1e14_per_cm2": {"Ta": 1.81, "Y": 1.81}, "method": "Learned potentials made this structure. NEP89 quenched the two films, and PET-MAD relaxed them, and then, with every mass set to 25 u, melted the middle of the stack at 5000 K, held it at 3200 K for 4.5 ps, cooled it to 1400 K in 9 ps and then to 100 K, and relaxed it. r²SCAN at 500 eV (PAW, Γ point, dipole correction) then relaxed it for up to 12 steps, towards 0.12 eV/Å. Atoms tagged 0 stayed where the potentials put them, and those tagged 2 moved as one body. The undoped stacks' and crystalline oxides' values were calculated beforehand in the DFT code, with the same PAW files. A threshold shift is the vacuum step of a blank, which is the same stack with a layer of HfO₂, less this stack's. The blank's layer has as many cations as this one. What HSE06 adds to the blank is taken from a blank with eight. No cell was tested for whether bonds still join the silica to the hafnia.", "check_against_measurements": "At this dose the method failed its check. With La, Al and Y, mean shifts from the blank were 0.165 V off, where predicting no shift gives 0.166, though the three came out in the measured order. From the stack with no layer, which wasn't the check's zero, they were 0.05 V off. The measured values were interpolated or scaled from other doses, and the other elements and quantities are unchecked at this one. Measured with Ta alone, in other stacks: about +0.1 V from a cap of unknown dose (Sato et al., VLSI Symposium 2008). Measured with Y alone, in other stacks: −0.14 V for 0.1 nm of its oxide, and −0.22 V for 0.7 nm (Zheng et al., IEEE Transactions on Electron Devices, 2022).", "limits": "There is no silicon channel, gate metal or fixed charge, and the layer was put at the interface by hand. The potentials have no explicit long-range electrostatics. PET-MAD's energies favour large dipoles more than r²SCAN's do, so it probably exaggerates differences between layers. The slab's free faces can set its gap. The melt's height is fixed by an assumed volume for each oxide, which the added thickness mostly repeats.", "note": "This is one small glass. Its step scatters from glass to glass by 0.6 to 1.2 V, depending on the layer, so only the mean of many is a prediction. A state's shares are as the DFT code divides it among the atoms, and another division would give other shares.", "zero_of_the_shifts": "The blank only adds HfO₂ to HfO₂, which should shift nothing, yet its vacuum step lies 0.21 ± 0.05 V from that of the stack with no layer, for an unknown cause. So the zero of these shifts is unsure by about that much, and those from the blank were mostly more negative than the measured ones. This layer's mean shift is negative from the blank and positive from the stack with no layer, so the calculation doesn't show which way it moves a threshold.", "threshold_shift_of_all_cells_V": {"mean": -0.13, "standard_error": 0.082, "cells": 127, "mean_from_the_stack_with_no_layer": 0.084}, "r2SCAN": {"vacuum_step_hafnia_less_silica_eV": -1.53, "slab_gap_eV": 4.239, "highest_filled_state_shares": {"O": 0.95, "Si": 0.0, "Hf": 0.04, "Y": 0.01, "Ta": 0.0}, "lowest_empty_state_shares": {"O": 0.36, "Si": 0.01, "Hf": 0.12, "Y": 0.01, "Ta": 0.5}, "threshold_shift_V": -0.142, "largest_force_left_eV_per_angstrom": 0.085, "dopants": {"Ta": {"effective_coordination_number": 5.07, "oxygen_bond_angstrom": 1.951, "share_of_its_oxygens_on_Si": 0.1, "share_of_its_oxygens_on_Hf": 0.8}, "Y": {"effective_coordination_number": 4.52, "oxygen_bond_angstrom": 2.179, "share_of_its_oxygens_on_Si": 0.3, "share_of_its_oxygens_on_Hf": 0.6}}, "Si_O_Si_bridges": 43, "oxygens_on_one_Si": 10, "O_O_bonds": 0}, "structure_from_the_learned_potentials": {"cell_angstrom": [10.5, 10.5, 28.0], "elements": "O Si O O O O O O O O O O O Si Si Si O O Si Si O O O O Si Si O Si Si O Si O Si O O O O Si O Si Si O O O Si O O O O O Si O O O O O O O Si O Si O Si O O Si Si Si Si O O O Hf O O Hf Hf O O O O O O O O O O O O Hf O O O Hf O Hf O O O O O O Hf O Hf O O Hf Hf Hf O O Hf O O O Hf Hf O O O O Hf O Hf Hf O Hf O Hf O Hf O O Hf Hf O O O Hf O O O Hf O O O O O Y Ta O O O Y Ta", "tags": "011001110001000011001101111100011001001110000010100101100001111000110011111211222221112122211112112122211122112122221122112121221122211222111212111111111111", "positions_angstrom": [[9.02, 7.674, 6.08], [9.672, 9.385, 13.437], [2.659, 6.971, 10.846], [6.569, 7.898, 8.69], [5.704, 0.952, 7.732], [4.35, 3.104, 14.883], [0.085, 0.167, 13.729], [2.577, 1.646, 9.877], [7.184, 9.766, 6.142], [5.627, 4.313, 5.514], [6.888, 3.154, 7.399], [6.525, 3.927, 11.934], [9.786, 10.264, 6.04], [10.114, 6.482, 6.418], [3.222, 9.884, 6.36], [6.782, 3.162, 5.771], [4.111, 8.16, 14.199], [4.869, 0.055, 15.01], [4.653, 4.762, 6.78], [9.652, 3.538, 6.055], [5.676, 6.217, 10.387], [0.292, 7.412, 10.006], [3.261, 10.345, 7.912], [5.84, 2.605, 9.769], [5.889, 2.588, 11.401], [1.84, 7.808, 9.728], [1.961, 9.441, 9.815], [9.723, 7.621, 11.152], [9.175, 4.836, 8.677], [6.327, 1.685, 5.28], [5.993, 0.391, 6.208], [7.01, 10.069, 10.288], [2.479, 5.562, 11.625], [0.166, 2.249, 5.913], [3.303, 5.57, 6.355], [9.694, 4.346, 10.182], [5.41, 5.811, 7.746], [2.508, 6.942, 6.772], [5.749, 9.493, 12.661], [2.915, 2.616, 11.178], [7.638, 8.901, 9.347], [2.224, 7.022, 8.365], [3.272, 8.268, 6.28], [9.987, 6.098, 8.01], [8.67, 9.215, 6.571], [1.891, 0.118, 5.739], [8.267, 9.883, 12.785], [4.352, 3.371, 7.616], [6.782, 1.392, 12.024], [10.084, 5.055, 5.608], [0.534, 0.724, 6.442], [9.099, 6.262, 11.868], [1.067, 7.062, 6.061], [4.348, 2.229, 11.804], [2.987, 4.226, 10.834], [8.748, 9.251, 8.192], [8.274, 3.358, 5.199], [9.363, 3.619, 7.638], [5.638, 2.512, 8.205], [1.779, 2.365, 12.292], [6.958, 10.308, 11.928], [3.193, 5.862, 13.038], [9.907, 4.829, 11.731], [4.597, 10.316, 5.64], [0.81, 0.624, 8.072], [6.348, 6.304, 8.946], [3.047, 6.929, 14.253], [5.373, 9.199, 14.248], [2.168, 0.381, 8.962], [7.698, 5.417, 8.941], [10.384, 8.586, 12.215], [0.932, 5.218, 11.974], [0.337, 7.422, 15.959], [9.608, 8.429, 14.719], [9.064, 8.304, 17.139], [2.045, 0.742, 22.368], [2.029, 9.661, 18.594], [0.373, 5.975, 18.009], [3.794, 7.141, 22.8], [3.794, 9.948, 22.741], [7.293, 9.95, 22.748], [7.296, 1.891, 22.799], [3.795, 4.699, 22.746], [9.056, 3.836, 17.056], [3.567, 0.415, 17.914], [2.251, 1.28, 15.52], [9.035, 4.745, 20.792], [2.035, 8.232, 17.087], [9.044, 7.467, 20.985], [9.044, 0.745, 22.371], [5.543, 9.993, 20.787], [7.221, 3.559, 19.061], [0.565, 0.253, 17.87], [5.449, 9.916, 18.605], [0.296, 8.695, 19.244], [2.045, 5.993, 22.373], [7.997, 5.892, 15.381], [6.621, 8.424, 14.937], [9.034, 9.994, 20.787], [8.722, 1.139, 17.835], [7.293, 4.701, 22.754], [5.544, 4.745, 20.792], [5.546, 0.744, 22.372], [7.306, 9.189, 19.111], [5.372, 4.692, 18.667], [3.82, 8.665, 19.139], [3.795, 1.889, 22.798], [0.296, 3.33, 21.273], [4.151, 1.473, 16.196], [1.993, 4.696, 18.631], [2.042, 4.741, 20.79], [10.264, 2.71, 15.102], [3.797, 8.579, 21.27], [2.046, 2.214, 20.981], [5.545, 7.466, 20.987], [2.042, 9.99, 20.786], [3.882, 7.295, 17.186], [9.19, 5.095, 18.674], [0.293, 9.949, 22.738], [0.296, 7.141, 22.798], [0.042, 5.523, 15.314], [5.553, 8.404, 17.272], [0.295, 8.578, 21.269], [3.346, 6.126, 15.645], [7.295, 3.334, 21.276], [9.21, 9.775, 18.548], [7.296, 7.143, 22.801], [3.796, 3.33, 21.272], [0.266, 3.565, 19.172], [7.335, 2.455, 17.342], [0.297, 1.89, 22.798], [9.044, 5.995, 22.376], [5.547, 2.217, 20.987], [7.222, 3.362, 15.368], [7.301, 7.39, 16.567], [5.546, 5.994, 22.377], [9.045, 2.218, 20.985], [0.294, 4.699, 22.744], [3.666, 5.993, 18.607], [1.117, 1.73, 14.026], [3.804, 3.598, 19.249], [2.045, 7.464, 20.983], [2.113, 3.492, 17.176], [7.294, 8.584, 21.273], [6.062, 0.866, 17.361], [9.277, 4.096, 13.045], [7.619, 6.205, 18.319], [8.318, 8.038, 10.529], [5.358, 3.283, 17.193], [0.358, 2.278, 17.243], [5.558, 4.42, 15.339], [5.677, 5.595, 13.975], [1.584, 7.569, 14.428], [5.587, 5.818, 16.814], [6.718, 5.956, 12.146], [9.135, 4.385, 15.005]]}, "structure_after_r2SCAN": {"cell_angstrom": [10.5, 10.5, 28.0], "elements": "O Si O O O O O O O O O O O Si Si Si O O Si Si O O O O Si Si O Si Si O Si O Si O O O O Si O Si Si O O O Si O O O O O Si O O O O O O O Si O Si O Si O O Si Si Si Si O O O Hf O O Hf Hf O O O O O O O O O O O O Hf O O O Hf O Hf O O O O O O Hf O Hf O O Hf Hf Hf O O Hf O O O Hf Hf O O O O Hf O Hf Hf O Hf O Hf O Hf O O Hf Hf O O O Hf O O O Hf O O O O O Y Ta O O O Y Ta", "tags": "011001110001000011001101111100011001001110000010100101100001111000110011111211222221112122211112112122211122112122221122112121221122211222111212111111111111", "positions_angstrom": [[9.02, 7.674, 6.08], [9.77, 9.419, 13.381], [2.763, 7.054, 10.826], [6.569, 7.898, 8.69], [5.704, 0.952, 7.732], [4.77, 2.954, 14.779], [0.186, 0.219, 13.563], [2.648, 1.668, 9.807], [7.184, 9.766, 6.142], [5.627, 4.313, 5.514], [6.888, 3.154, 7.399], [6.687, 3.861, 11.915], [9.786, 10.264, 6.04], [10.114, 6.482, 6.418], [3.222, 9.884, 6.36], [6.782, 3.162, 5.771], [4.361, 7.932, 14.502], [5.131, -0.099, 15.037], [4.653, 4.762, 6.78], [9.652, 3.538, 6.055], [5.69, 6.189, 10.393], [0.344, 7.368, 9.999], [3.261, 10.345, 7.912], [5.899, 2.584, 9.763], [5.948, 2.563, 11.395], [1.872, 7.829, 9.722], [1.95, 9.463, 9.82], [9.767, 7.582, 11.132], [9.175, 4.836, 8.677], [6.327, 1.685, 5.28], [5.993, 0.391, 6.208], [7.071, 10.011, 10.327], [2.614, 5.603, 11.525], [0.166, 2.249, 5.913], [3.303, 5.57, 6.355], [9.756, 4.354, 10.146], [5.41, 5.811, 7.746], [2.508, 6.942, 6.772], [5.823, 9.318, 12.67], [2.983, 2.7, 11.052], [7.666, 8.86, 9.355], [2.224, 7.022, 8.365], [3.272, 8.268, 6.28], [9.987, 6.098, 8.01], [8.67, 9.215, 6.571], [1.891, 0.118, 5.739], [8.317, 9.888, 12.818], [4.352, 3.371, 7.616], [6.709, 1.303, 12.063], [10.084, 5.055, 5.608], [0.534, 0.724, 6.442], [9.217, 6.219, 11.9], [1.067, 7.062, 6.061], [4.376, 2.321, 11.764], [3.076, 4.293, 10.66], [8.748, 9.251, 8.192], [8.274, 3.358, 5.199], [9.363, 3.619, 7.638], [5.638, 2.512, 8.205], [1.825, 2.478, 12.144], [6.986, 10.236, 11.959], [3.375, 5.817, 12.932], [10.059, 4.812, 11.679], [4.597, 10.316, 5.64], [0.81, 0.624, 8.072], [6.348, 6.304, 8.946], [3.187, 6.796, 14.208], [5.589, 9.037, 14.29], [2.168, 0.381, 8.962], [7.698, 5.417, 8.941], [10.41, 8.613, 12.134], [1.069, 5.266, 11.884], [0.649, 7.391, 15.802], [9.857, 8.501, 14.689], [9.352, 7.989, 17.043], [2.411, 0.546, 22.194], [2.358, 9.512, 18.456], [0.762, 5.732, 17.916], [4.16, 6.945, 22.625], [4.16, 9.752, 22.566], [7.659, 9.754, 22.574], [7.662, 1.695, 22.624], [4.16, 4.502, 22.571], [9.398, 3.663, 16.914], [3.866, 0.276, 17.827], [2.552, 1.082, 15.316], [9.4, 4.549, 20.618], [2.316, 8.167, 16.916], [9.409, 7.27, 20.81], [9.41, 0.548, 22.196], [5.909, 9.797, 20.612], [7.614, 3.312, 18.935], [0.869, 0.089, 17.77], [5.77, 9.752, 18.451], [0.634, 8.497, 19.077], [2.411, 5.797, 22.198], [8.022, 5.559, 15.203], [6.916, 8.248, 14.803], [9.399, 9.798, 20.612], [9.038, 0.878, 17.569], [7.658, 4.505, 22.579], [5.909, 4.549, 20.617], [5.912, 0.547, 22.197], [7.637, 8.993, 18.95], [5.798, 4.643, 18.49], [4.147, 8.481, 18.957], [4.16, 1.693, 22.624], [0.661, 3.133, 21.098], [4.359, 1.416, 16.14], [2.428, 4.446, 18.456], [2.408, 4.544, 20.615], [10.702, 2.688, 14.972], [4.162, 8.382, 21.095], [2.411, 2.018, 20.806], [5.91, 7.27, 20.812], [2.408, 9.793, 20.611], [4.143, 7.17, 16.968], [9.565, 4.9, 18.524], [0.658, 9.752, 22.563], [0.661, 6.945, 22.624], [0.116, 5.553, 15.192], [5.876, 8.248, 17.126], [0.661, 8.382, 21.094], [3.201, 5.98, 15.617], [7.66, 3.138, 21.101], [9.535, 9.55, 18.382], [7.662, 6.946, 22.626], [4.161, 3.134, 21.098], [0.626, 3.353, 18.986], [7.686, 2.255, 17.199], [0.662, 1.693, 22.623], [9.409, 5.799, 22.201], [5.913, 2.02, 20.812], [7.641, 3.059, 15.173], [7.536, 7.174, 16.412], [5.911, 5.798, 22.202], [9.41, 2.022, 20.81], [0.659, 4.503, 22.569], [3.999, 5.831, 18.396], [1.409, 1.628, 13.855], [4.236, 3.45, 19.083], [2.41, 7.267, 20.808], [2.602, 3.108, 17.073], [7.66, 8.387, 21.098], [6.313, 0.79, 17.305], [9.512, 3.96, 12.94], [7.811, 5.862, 18.156], [8.346, 7.93, 10.496], [5.818, 3.278, 17.024], [0.692, 2.079, 17.092], [6.025, 4.261, 15.161], [5.731, 5.506, 13.874], [1.782, 7.577, 14.182], [5.783, 5.749, 16.55], [6.813, 5.923, 12.102], [9.402, 4.202, 14.88]]}, "run_times": ["melt and quench of 2 cells with the learned potential PET-MAD, 64 runs (156 atoms): 2,221 to 5,518 s each on 4 vCPUs (AMD EPYC, Intel Xeon).", "r²SCAN relaxation, 127 runs (156 atoms): 96 to 543 s each on 16 vCPUs (AMD EPYC, Intel Xeon).", "HSE06 single point, 4 runs (156 atoms): 345 to 803 s each on 16 vCPUs (AMD EPYC, Intel Xeon)."]}